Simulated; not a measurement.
{"formula": "Ru2As3P", "space_group": "Pm", "property": "band gap", "method": {"name": "HSE06, without phonons or spin–orbit coupling, but for the values that name the coupling", "program": "dft"}, "notes": ["HSE06's band edges were sought on its k-mesh, at points where the ground state's bands lie at or near their edges, and where its own levels pointed to a narrower gap. So a place that symmetry doesn't fix is usually taken from those bands, and is only rough.", "Coordinates of k are in the reciprocal axes of the conventional cell."], "values": {"band_gap_eV": 0.84, "gap_type": "indirect", "valence_top_at": "near k = (0.5, 0.15, −0.5)", "conduction_bottom_at": "near k = (0, 0.25, 0)", "least_direct_gap_eV": 1.53, "least_direct_gap_at": "near k = (0.02, 0.25, −0.26)", "band_gap_with_spin_orbit_eV": 0.84}, "structure": {"cell": {"a": 5.358, "b": 2.974, "c": 6.131, "beta": 90.84}, "sites": [["Ru", "1a", 0, 0, 0], ["Ru", "1b", 0.482, 0.5, 0.4851], ["As", "1a", 0.1577, 0, 0.6285], ["As", "1a", 0.8163, 0, 0.3608], ["As", "1b", 0.6494, 0.5, 0.8681], ["P", "1b", 0.3142, 0.5, 0.1279]], "relaxed_in": "r²SCAN", "starting_structure": "a calculated one from the Open Quantum Materials Database"}, "ground_state": {"method": "r²SCAN", "program": "dft", "energy_above_hull_meV_per_atom": 12, "band_gap_eV": 0.47, "magnetic_order": "none"}, "notes_on_the_results": {"notes": ["Spin–orbit coupling doesn't change the gap in r²SCAN on this structure, and so is taken not to change HSE06's."], "on_the_method": {"known_error": "In our tests on 13 compounds of Ru, Rh or Os without moments, to which it gave under 2.3 eV, HSE06's gap was always wider than the measured one, by 0.35 eV on average."}}, "run_times": {"this_property": ["HSE06 single point with band energies (6 atoms, 180 k-points, bands at 10 k-points): 45 s on 16 vCPUs (AMD EPYC).", "r²SCAN+SOC single point with band energies (6 atoms, 150 k-points, with a search for the band edges over many further k-points): 26 s on 16 vCPUs (AMD EPYC).", "Together these used 19 vCPU-minutes.", "Of these, the runs added for a study of the band edges with spin–orbit coupling (methods run: r²SCAN+SOC) used 6.9 vCPU-minutes.", "A calculation may also rest on runs that weren't added for it."]}}